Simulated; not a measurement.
{"formula": "Y2Zr3Sn4", "space_group": "P2_1/c", "property": "plasma frequency and Fermi velocity", "method": {"name": "r²SCAN", "program": "The DFT code and BoltzTraP2 26.3.1", "known_error": "In our tests on 28 metals, its plasma frequencies missed the measured ones by 13% in the median and were mostly too high, most of all in the magnets Fe and FeSn, at 1.7 and 2.6 times the measured."}, "notes": ["BoltzTraP2 interpolated the bands from 1028 irreducible k-points. The sums over the Fermi surface are at 300 K, without spin–orbit coupling. The plasma frequency is Drude's, unscreened. All electrons are taken to have one mean free path λ, which isn't calculated. Correlations that make electrons heavier are left out."], "structure": {"cell": {"a": 7.871, "b": 7.862, "c": 7.672, "beta": 110.36}, "sites": [["Y", "4e", 0.3141, 0.1705, 0.4426], ["Zr", "2a", 0, 0, 0], ["Zr", "4e", 0.246, 0.6746, 0.2537], ["Sn", "4e", 0.015, 0.1362, 0.6403], ["Sn", "4e", 0.4165, 0.5355, 0.651]], "relaxed_in": "r²SCAN", "starting_structure": "a calculated one from the Alexandria database"}, "values": {"plasma_frequency_eV": 1.84, "rms_fermi_velocity_1e5_m_per_s": 2.26, "resistivity_times_mean_free_path_1e-16_ohm_m2": 35.3, "lowest_plasma_frequency_eV": 1.64, "highest_plasma_frequency_eV": 2.06, "resistivity_times_mean_free_path_along_best_axis_1e-16_ohm_m2": 29.9, "resistivity_times_mean_free_path_along_worst_axis_1e-16_ohm_m2": 40.0}, "ground_state": {"method": "r²SCAN", "program": "dft", "energy_above_hull_meV_per_atom": 0, "magnetic_order": "none"}, "notes_on_the_results": {"notes": ["The plasma frequency is 2.06 eV along b, 1.81 at 15° from c and 1.64 at 15° from the normal to the bc plane, with a root mean square of 1.84. On their own k-mesh, these sums have 0.63 states per eV and atom at the Fermi level.", "The resistivity times λ is 29.9 × 10⁻¹⁶ Ω m² along b, 37.8 at 11° from c and 40.0 at 11° from the normal to the bc plane, with a harmonic mean of 35.3."]}, "run_times": {"this_property": ["r²SCAN single point with band energies, 7 runs (18 atoms, 96 k-points): from 22 s (bands at 60 k-points) to 2.2 min (bands at 1,028 k-points) on 16 vCPUs, summing to 6.4 min.", "BoltzTraP2, band interpolation and Boltzmann transport, 4 runs (18 atoms, 9 bands): from 3 s (60 irreducible k-points) to 6 s (1,028 irreducible k-points) on 4 vCPUs (AMD EPYC), summing to 16 s.", "Together these used 1.7 vCPU-hours."]}}